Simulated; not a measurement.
{"material": "LaIr₅ on AlAs(001)", "family": "metallic compounds on III–V and II–VI semiconductors", "design": {"semiconductor": "AlAs", "face": "(001)", "contact": "LaIr5"}, "name": "LaIr₅ on AlAs(001)", "semiconductor": "AlAs", "semiconductor_face": "(001)", "contact": "LaIr5", "contact_structure": "relaxed from COD 1523280", "contact_space_group": "P6/mmm", "spin": "none, so any magnetic order is left out", "terminating_element": null, "segregated_element": null, "method": "Periodic cells of alternating semiconductor and contact, each with two interfaces and its own orientation of the contact, which takes the strain. The learned potential PET-MAD chose each cell's endings and arrangement. Our DFT code then relaxed all but the semiconductor's middle in r²SCAN (PAW, 480 eV). A barrier joins r²SCAN's Fermi level to the bulk's HSE06 band edges through the electrostatic potential in that middle, with spin–orbit coupling in the valence edge. It and the interface energy are means of the cell's two interfaces. The interface energy is against the bulk semiconductor and the strained contact, whose strain energy is the learned potential's, at the chemical potentials given, which are in the middle of any range that is left free, and against the pure element for any added atoms. That with no reservoir has each cell at the potentials that favour it least, of those that the two crystals allow. A relaxation has settled once its forces are under 0.12 eV/Å and the next step promises under 0.03 eV, or once they are under 0.35 eV/Å and two steps have gained under 0.03 eV.", "check_against_measurements": {"summary": "This method failed its comparison with measurements on such contacts. Against 47 published barriers of cleanly laid contacts on III–V crystals, nearly all pure metals and two on an antimony-covered face, it was 0.30 eV off (root mean square), and 0.19 eV too low on average. The difference between two contacts on one crystal was 0.22 eV off, which is worse than the 0.17 eV of predicting none, though the difference between two semiconductors under one metal did beat that. These compounds, the ordered alloys and interface energies are unchecked. So these values are this method's, and aren't known to be a real contact's.", "properties": {}}, "notes": ["arsenic's chemical potential is against its layers as r²SCAN relaxed them, which lie much further apart than in grey arsenic", "every interface is clean and at 0 K; the search lets the outer 3 to 4 Å of each crystal mix, which for a reactive metal can take up most or all of the contact, as that may be only 11 Å thick", "the search is short and can miss the lowest arrangement, and the barriers have no image lowering or band bending", "the k-mesh is shifted to leave out the zone's centre, so states at a band's very edge aren't sampled; a negative barrier means that the Fermi level lies in the band, and its size is rough", "VASP supplied the band edges' small steps from the k-mesh to the true extrema, and the spin–orbit shift"], "caution": "Some of these results are doubtful; see the notes after them.", "electron_barrier_eV": 0.63, "hole_barrier_eV": 1.36, "hse06_band_gap_eV": 1.99, "interface_energy_J_per_m2": -0.12, "interface_energy_with_no_reservoir_J_per_m2": 0.6, "values_are": "means over the cells", "cells_without_a_result": 0, "barrier_standard_error_eV": 0.17, "barrier_standard_error_is": "from these cells' scatter", "chemical_potentials_against_the_elements_eV": {"Al": -0.63, "As": -0.63, "La": -0.94, "Ir": -0.19}, "cells": [{"contact_face": "(11-20)", "contact_strains_percent": [4.3, -3.2], "area_angstrom2": 80.6, "formula": "Al45As40Ir56La16", "electron_barrier_eV": 0.46, "hole_barrier_eV": 1.53, "interface_energy_J_per_m2": -0.12, "k_mesh": [4, 4, 1], "largest_force_eV_per_angstrom": 0.114, "relaxation_settled": true, "thickest_mixed_layer_angstrom": 1.8, "contact_atoms": 72, "contact_atoms_over_3.6_angstrom_from_the_semiconductors": 47, "structure_from_the_learned_potential": {"lattice_angstrom": [[4.014, 8.028, 0.0], [-8.028, 4.014, 0.0], [-5.51, -1.326, 40.522]], "species": ["Ir", "Ir", "Ir", "Ir", "Ir", "La", "Ir", "La", "Ir", "Ir", "Ir", "Ir", "La", "Ir", "La", "Ir", "Ir", "Ir", "Ir", "Ir", "Al", "Al", "Al", "Al", "Al", "La", "La", "As", "As", "As", "As", "As", "Al", "Al", "Al", "Al", "Al", "As", "As", "As", "As", "As", "Al", "Al", "Al", "Al", "Al", "As", "As", "As", "As", "As", "Al", "Al", "Al", "Al", "Al", "As", "As", "As", "As", "As", "Al", "Al", "Al", "Al", "Al", "As", "As", "As", "As", "As", "Al", "Al", "Al", "Al", "Al", "As", "As", "As", "As", "As", "Al", "Al", "Al", "Al", "Al", "As", "As", "As", "As", "As", "Al", "Al", "Al", "Al", "Al", "As", "As", "As", "As", "As", "La", "La", "Al", "Al", "Al", "Al", "Al", "Ir", "Ir", "Ir", "Ir", "Ir", "La", "Ir", "La", "Ir", "Ir", "Ir", "Ir", "La", "Ir", "Ir", "La", "Ir", "Ir", "Ir", "Ir", "Ir", "Ir", "Ir", "Ir", "Ir", "Ir", "Ir", "Ir", "La", "La", "Ir", "Ir", "Ir", "Ir", "Ir", "Ir", "Ir", "Ir", "Ir", "Ir", "La", "La", "Ir", "Ir", "Ir", "Ir", "Ir", "Ir"], "cartesian_positions_angstrom": [[-0.759, 5.478, -17.938], [-2.36, 1.27, -17.605], [-5.762, 7.983, -17.905], [1.683, 6.555, -17.731], [-8.024, 4.1, -17.478], [-5.201, 2.736, -17.71], [-0.144, 2.915, -17.681], [-3.288, 6.725, -17.34], [-0.193, 7.706, -16.302], [-4.318, 9.72, -16.299], [-6.276, 5.795, -16.317], [-2.21, 3.686, -16.281], [0.722, 4.88, -15.321], [-3.766, 1.949, -15.194], [-1.32, 0.667, -14.894], [-6.74, 3.444, -15.117], [-1.768, 5.969, -15.019], [-4.192, 4.664, -14.903], [-2.224, 8.689, -14.853], [-4.939, 7.564, -14.775], [-6.313, 5.488, -13.805], [-3.994, 9.863, -13.689], [-5.175, 2.72, -13.427], [-0.395, 7.88, -13.453], [-3.245, 6.814, -13.352], [-2.162, 3.9, -12.746], [-5.911, 8.069, -12.024], [0.047, 1.896, -11.674], [-0.043, 6.101, -11.583], [-0.091, 9.794, -11.43], [-4.096, 10.333, -11.29], [-3.911, 5.888, -11.179], [-1.98, 1.919, -10.058], [-2.054, 9.989, -9.968], [1.882, 6.234, -9.916], [-6.107, 5.824, -9.926], [-1.886, 6.101, -9.885], [1.968, 4.013, -8.646], [-1.945, 3.97, -8.632], [-2.001, 8.058, -8.466], [-6.015, 3.918, -8.473], [1.983, 8.117, -8.443], [0.008, 3.991, -7.137], [-4.056, 8.012, -7.14], [-3.95, 4.016, -7.132], [-8.017, 4.005, -7.047], [-0.032, 8.07, -7.025], [0.005, 10.077, -5.664], [-4.015, 6.017, -5.71], [-4.029, 10.005, -5.692], [0.007, 2.014, -5.682], [0.002, 6.004, -5.704], [2.007, 6.021, -4.257], [-2.007, 2.007, -4.257], [-2.007, 6.021, -4.257], [-2.007, 10.034, -4.257], [-6.021, 6.021, -4.257], [2.007, 8.028, -2.838], [-2.007, 4.014, -2.838], [-2.007, 8.028, -2.838], [-6.021, 4.014, -2.838], [2.007, 4.014, -2.838], [-4.014, 8.028, -1.419], [4.014, 8.028, -1.419], [0.0, 4.014, -1.419], [0.0, 8.028, -1.419], [-4.014, 4.014, -1.419], [-4.014, 10.034, 0.0], [0.0, 2.007, 0.0], [0.0, 6.021, 0.0], [-4.014, 2.007, 0.0], [-4.014, 6.021, 0.0], [-2.007, 6.021, 1.419], [-2.007, 10.034, 1.419], [-6.021, 6.021, 1.419], [2.007, 6.021, 1.419], [-2.007, 2.007, 1.419], [-2.007, 8.028, 2.838], [-6.021, 4.014, 2.838], [2.007, 4.014, 2.838], [2.007, 8.028, 2.838], [-2.007, 4.014, 2.838], [0.0, 4.014, 4.257], [0.0, 8.028, 4.257], [-4.014, 4.014, 4.257], [-4.014, 8.028, 4.257], [0.0, 0.0, 4.257], [0.02, 6.018, 5.779], [-3.91, 1.985, 5.687], [-4.135, 6.028, 5.61], [-3.951, 10.043, 5.666], [-0.032, 2.008, 5.723], [-2.2, 6.032, 6.988], [-1.901, 10.125, 7.017], [2.17, 6.033, 7.16], [-6.06, 6.103, 7.132], [-1.975, 1.958, 7.244], [-2.008, 8.079, 8.388], [-6.116, 4.067, 8.43], [-2.228, 4.03, 8.532], [-5.908, 7.979, 8.73], [2.086, 8.112, 8.938], [-0.044, 5.974, 9.229], [-3.678, 10.259, 10.076], [-4.306, 3.967, 10.079], [-2.703, 7.386, 10.63], [0.254, 8.628, 10.849], [-5.582, 6.628, 10.955], [-1.707, 4.183, 11.041], [-0.995, 6.567, 12.026], [-3.635, 5.492, 12.006], [-3.449, 2.725, 12.036], [-5.888, 3.983, 12.101], [-1.769, 9.336, 12.232], [-0.621, 1.33, 12.278], [-4.153, 8.158, 12.438], [1.411, 5.347, 12.518], [-3.628, 10.574, 13.467], [0.366, 8.452, 13.49], [-5.804, 6.269, 13.498], [-1.726, 4.304, 13.551], [-2.627, 7.324, 14.844], [0.392, 3.527, 14.873], [-1.896, 1.969, 14.836], [-4.684, 3.436, 14.735], [2.256, 7.249, 14.868], [-0.167, 6.124, 14.786], [-5.14, 8.6, 14.966], [-7.56, 4.801, 14.987], [0.28, 8.513, 16.154], [-1.788, 4.335, 16.202], [-3.627, 10.462, 16.162], [-5.715, 6.299, 16.184], [-1.829, 9.203, 17.525], [-3.636, 5.597, 17.563], [-1.277, 6.669, 17.714], [-3.612, 2.825, 17.458], [1.256, 5.467, 17.354], [-0.765, 1.423, 17.612], [-4.248, 8.159, 17.62], [-5.911, 3.972, 17.436], [-3.66, 10.604, 18.859], [-5.852, 6.213, 18.875], [0.355, 8.606, 18.876], [-1.846, 4.211, 18.9], [2.245, 7.343, 20.16], [0.314, 3.472, 20.144], [-5.38, 8.723, 19.947], [-7.568, 4.802, 20.397], [-2.746, 7.399, 20.22], [-4.767, 3.389, 20.15], [-0.087, 6.076, 19.998], [-1.949, 1.994, 20.43], [0.219, 8.208, 21.564], [-1.559, 4.54, 21.609], [-3.871, 10.262, 21.569], [-5.734, 6.615, 21.597]]}, "structure_relaxed_in_r2scan": {"lattice_angstrom": [[4.014, 8.028, 0.0], [-8.028, 4.014, 0.0], [-5.639, -1.393, 40.594]], "species": ["Ir", "Ir", "Ir", "Ir", "Ir", "La", "Ir", "La", "Ir", "Ir", "Ir", "Ir", "La", "Ir", "La", "Ir", "Ir", "Ir", "Ir", "Ir", "Al", "Al", "Al", "Al", "Al", "La", "La", "As", "As", "As", "As", "As", "Al", "Al", "Al", "Al", "Al", "As", "As", "As", "As", "As", "Al", "Al", "Al", "Al", "Al", "As", "As", "As", "As", "As", "Al", "Al", "Al", "Al", "Al", "As", "As", "As", "As", "As", "Al", "Al", "Al", "Al", "Al", "As", "As", "As", "As", "As", "Al", "Al", "Al", "Al", "Al", "As", "As", "As", "As", "As", "Al", "Al", "Al", "Al", "Al", "As", "As", "As", "As", "As", "Al", "Al", "Al", "Al", "Al", "As", "As", "As", "As", "As", "La", "La", "Al", "Al", "Al", "Al", "Al", "Ir", "Ir", "Ir", "Ir", "Ir", "La", "Ir", "La", "Ir", "Ir", "Ir", "Ir", "La", "Ir", "Ir", "La", "Ir", "Ir", "Ir", "Ir", "Ir", "Ir", "Ir", "Ir", "Ir", "Ir", "Ir", "Ir", "La", "La", "Ir", "Ir", "Ir", "Ir", "Ir", "Ir", "Ir", "Ir", "Ir", "Ir", "La", "La", "Ir", "Ir", "Ir", "Ir", "Ir", "Ir"], "cartesian_positions_angstrom": [[-0.491, 5.297, -17.9], [-2.72, 1.409, -17.76], [-6.009, 8.06, -17.911], [1.858, 6.819, -17.755], [-7.732, 3.925, -17.657], [-5.214, 2.706, -17.816], [-0.278, 2.55, -17.722], [-3.242, 6.79, -17.425], [-0.274, 7.646, -16.39], [-4.335, 9.624, -16.345], [-6.201, 5.816, -16.372], [-2.213, 3.75, -16.389], [0.729, 4.851, -15.349], [-3.726, 1.897, -15.196], [-1.246, 0.709, -15.253], [-6.757, 3.42, -15.156], [-1.83, 5.95, -14.978], [-4.194, 4.594, -14.969], [-2.148, 8.678, -14.764], [-4.845, 7.476, -14.711], [-6.264, 5.456, -13.87], [-4.016, 9.856, -13.753], [-5.167, 2.72, -13.464], [-0.272, 8.007, -13.382], [-3.105, 6.949, -13.216], [-2.182, 3.879, -12.789], [-5.894, 8.041, -12.045], [0.042, 1.936, -11.626], [-0.038, 6.111, -11.592], [-0.098, 9.852, -11.384], [-4.106, 10.316, -11.305], [-3.907, 5.85, -11.161], [-1.969, 1.936, -10.031], [-2.088, 9.981, -9.974], [1.888, 6.247, -9.922], [-6.111, 5.834, -9.896], [-1.88, 6.096, -9.882], [1.977, 4.023, -8.631], [-1.943, 3.982, -8.591], [-2.002, 8.056, -8.458], [-6.025, 3.913, -8.465], [1.982, 8.12, -8.427], [0.02, 3.993, -7.131], [-4.056, 8.014, -7.14], [-3.959, 4.018, -7.134], [-8.021, 4.006, -7.05], [-0.031, 8.069, -7.031], [0.006, 10.077, -5.654], [-4.018, 6.019, -5.697], [-4.027, 10.007, -5.679], [0.008, 2.015, -5.668], [0.003, 6.007, -5.688], [2.007, 6.021, -4.257], [-2.007, 2.007, -4.257], [-2.007, 6.021, -4.257], [-2.007, 10.034, -4.257], [-6.021, 6.021, -4.257], [2.007, 8.028, -2.838], [-2.007, 4.014, -2.838], [-2.007, 8.028, -2.838], [-6.021, 4.014, -2.838], [2.007, 4.014, -2.838], [-4.014, 8.028, -1.419], [4.014, 8.028, -1.419], [0.0, 4.014, -1.419], [0.0, 8.028, -1.419], [-4.014, 4.014, -1.419], [-4.014, 10.034, 0.0], [0.0, 2.007, 0.0], [0.0, 6.021, 0.0], [-4.014, 2.007, 0.0], [-4.014, 6.021, 0.0], [-2.007, 6.021, 1.419], [-2.007, 10.034, 1.419], [-6.021, 6.021, 1.419], [2.007, 6.021, 1.419], [-2.007, 2.007, 1.419], [-2.007, 8.028, 2.838], [-6.021, 4.014, 2.838], [2.007, 4.014, 2.838], [2.007, 8.028, 2.838], [-2.007, 4.014, 2.838], [0.0, 4.014, 4.257], [0.0, 8.028, 4.257], [-4.014, 4.014, 4.257], [-4.014, 8.028, 4.257], [0.0, 0.0, 4.257], [0.016, 6.013, 5.745], [-3.902, 1.981, 5.667], [-4.117, 6.036, 5.602], [-3.963, 10.039, 5.644], [-0.04, 2.014, 5.722], [-2.174, 6.059, 6.991], [-1.907, 10.092, 6.989], [2.147, 6.049, 7.126], [-6.045, 6.124, 7.12], [-1.991, 1.924, 7.271], [-1.869, 8.066, 8.464], [-6.186, 4.056, 8.351], [-2.317, 4.029, 8.493], [-5.719, 8.004, 8.661], [2.015, 8.029, 8.902], [-0.024, 5.731, 9.283], [-3.707, 10.217, 10.01], [-4.422, 3.944, 10.02], [-2.867, 7.259, 10.582], [-0.009, 8.524, 10.721], [-5.837, 6.431, 11.037], [-1.813, 4.051, 11.05], [-1.169, 6.483, 12.057], [-3.772, 5.381, 11.961], [-3.638, 2.609, 11.943], [-6.038, 3.872, 12.084], [-1.918, 9.22, 12.223], [-0.823, 1.178, 12.305], [-4.3, 8.023, 12.383], [1.254, 5.22, 12.535], [-3.775, 10.427, 13.509], [0.201, 8.372, 13.484], [-5.928, 6.161, 13.552], [-1.908, 4.198, 13.558], [-2.848, 7.246, 14.918], [0.236, 3.431, 14.92], [-2.023, 1.861, 14.861], [-4.834, 3.33, 14.726], [2.088, 7.136, 14.854], [-0.384, 6.053, 14.84], [-5.317, 8.515, 14.926], [-7.712, 4.702, 14.999], [0.141, 8.406, 16.102], [-1.907, 4.216, 16.19], [-3.787, 10.334, 16.151], [-5.873, 6.228, 16.21], [-1.934, 9.105, 17.512], [-3.754, 5.474, 17.543], [-1.329, 6.529, 17.651], [-3.75, 2.716, 17.444], [1.192, 5.367, 17.438], [-0.885, 1.298, 17.638], [-4.382, 8.054, 17.688], [-6.008, 3.847, 17.419], [-3.761, 10.504, 18.859], [-5.993, 6.11, 18.858], [0.231, 8.496, 18.895], [-1.939, 4.085, 18.888], [2.081, 7.102, 20.18], [0.256, 3.47, 20.197], [-5.355, 8.532, 20.039], [-7.773, 4.738, 20.39], [-2.824, 7.34, 20.284], [-4.877, 3.341, 20.119], [-0.355, 6.039, 20.012], [-2.01, 1.862, 20.438], [0.179, 8.277, 21.552], [-1.807, 4.282, 21.594], [-3.897, 10.356, 21.573], [-5.93, 6.303, 21.606]]}}, {"contact_face": "(10-10)", "contact_strains_percent": [6.0, -1.1], "area_angstrom2": 96.7, "formula": "Al58As54Ir64La19", "electron_barrier_eV": 0.8, "hole_barrier_eV": 1.2, "interface_energy_J_per_m2": -0.13, "rough_electron_barriers_at_the_semiconductors_upper_and_lower_faces_from_the_field_in_its_middle_eV": [0.73, 0.86], "k_mesh": [6, 2, 1], "largest_force_eV_per_angstrom": 0.065, "relaxation_settled": true, "thickest_mixed_layer_angstrom": 1.7, "contact_atoms": 83, "contact_atoms_over_3.6_angstrom_from_the_semiconductors": 59, "structure_from_the_learned_potential": {"lattice_angstrom": [[4.014, 4.014, 0.0], [-12.041, 12.041, 0.0], [-4.996, 4.541, 42.675]], "species": ["Ir", "Ir", "Ir", "Ir", "Ir", "Ir", "Ir", "Ir", "Ir", "Ir", "Ir", "Ir", "Ir", "Ir", "Ir", "Ir", "La", "La", "Ir", "La", "Ir", "Ir", "Ir", "La", "La", "Al", "Al", "Al", "Al", "Al", "Al", "La", "As", "As", "As", "As", "As", "As", "Al", "Al", "Al", "Al", "Al", "Al", "As", "As", "As", "As", "As", "As", "Al", "Al", "Al", "Al", "Al", "Al", "As", "As", "As", "As", "As", "As", "Al", "Al", "Al", "Al", "Al", "Al", "As", "As", "As", "As", "As", "As", "Al", "Al", "Al", "Al", "Al", "Al", "As", "As", "As", "As", "As", "As", "Al", "Al", "Al", "Al", "Al", "Al", "As", "As", "As", "As", "As", "As", "Al", "Al", "Al", "Al", "Al", "Al", "As", "As", "As", "As", "As", "As", "Al", "Al", "Al", "Al", "Al", "Al", "As", "As", "As", "As", "As", "As", "Al", "Al", "Al", "Al", "Al", "Al", "As", "As", "As", "As", "As", "As", "Al", "Al", "Al", "Al", "La", "La", "Ir", "Ir", "Ir", "Ir", "La", "La", "La", "Ir", "Ir", "Ir", "Ir", "Ir", "Ir", "Ir", "Ir", "Ir", "Ir", "Ir", "Ir", "Ir", "Ir", "Ir", "Ir", "La", "La", "La", "La", "Ir", "Ir", "Ir", "Ir", "Ir", "Ir", "Ir", "Ir", "Ir", "Ir", "Ir", "Ir", "Ir", "Ir", "Ir", "Ir", "Ir", "Ir", "Ir", "Ir", "La", "La", "La", "La", "Ir", "Ir", "Ir", "Ir"], "cartesian_positions_angstrom": [[-8.93, 9.99, -18.217], [-0.24, 0.665, -18.15], [-2.828, 4.124, -18.064], [-6.295, 6.71, -17.792], [-4.861, 11.414, -17.492], [-6.391, 9.293, -17.456], [-7.582, 14.174, -17.496], [-9.722, 12.548, -17.471], [-0.359, 3.361, -17.374], [1.34, 5.488, -17.325], [-3.693, 6.518, -17.207], [-1.3, 8.304, -17.195], [-7.361, 11.596, -16.818], [-3.865, 9.079, -16.709], [-1.222, 5.754, -16.559], [2.212, 3.059, -16.618], [-9.516, 9.915, -15.42], [0.028, 1.232, -15.377], [-7.448, 7.853, -15.251], [-2.879, 3.651, -15.222], [-2.63, 7.471, -14.923], [0.457, 4.398, -14.961], [-8.67, 13.016, -14.983], [-5.46, 6.116, -14.607], [-5.58, 9.904, -14.518], [2.337, 2.951, -14.096], [-1.079, 6.053, -13.766], [-7.191, 12.492, -13.038], [-4.22, 12.167, -12.908], [-3.354, 7.853, -12.674], [0.182, 3.976, -12.626], [-10.143, 12.022, -12.357], [-4.042, 5.836, -11.522], [-3.969, 10.043, -11.503], [-7.918, 10.16, -11.464], [-0.074, 6.108, -11.418], [-0.035, 1.94, -11.346], [-8.034, 14.038, -11.208], [-5.964, 6.036, -10.018], [-2.094, 6.006, -10.01], [-5.938, 9.996, -9.991], [1.94, 6.077, -9.981], [-5.963, 13.942, -9.848], [1.949, 2.094, -9.815], [-2.04, 8.032, -8.586], [-6.008, 8.014, -8.558], [-2.044, 4.036, -8.532], [-10.023, 12.026, -8.527], [1.975, 4.103, -8.484], [-5.948, 11.954, -8.49], [-0.048, 8.033, -7.127], [-4.002, 8.022, -7.12], [-8.0, 12.034, -7.103], [-0.053, 4.032, -7.084], [4.008, 4.018, -7.091], [-7.966, 8.008, -7.071], [-8.024, 10.034, -5.684], [-8.024, 14.043, -5.692], [-4.02, 6.018, -5.692], [-4.008, 10.016, -5.676], [0.003, 2.01, -5.684], [-0.01, 6.037, -5.682], [-6.021, 6.021, -4.257], [-6.021, 10.034, -4.257], [-2.007, 2.007, -4.257], [-2.007, 6.021, -4.257], [-10.034, 10.034, -4.257], [2.007, 2.007, -4.257], [-6.021, 8.028, -2.838], [-6.021, 12.041, -2.838], [-2.007, 4.014, -2.838], [-2.007, 8.028, -2.838], [-10.034, 12.041, -2.838], [2.007, 4.014, -2.838], [-4.014, 4.014, -1.419], [-4.014, 8.028, -1.419], [0.0, 0.0, -1.419], [0.0, 4.014, -1.419], [-8.028, 8.028, -1.419], [-8.028, 12.041, -1.419], [-4.014, 6.021, 0.0], [-4.014, 10.034, 0.0], [0.0, 2.007, 0.0], [0.0, 6.021, 0.0], [-8.028, 10.034, 0.0], [-8.028, 14.048, 0.0], [-2.007, 2.007, 1.419], [-2.007, 6.021, 1.419], [-10.034, 10.034, 1.419], [2.007, 2.007, 1.419], [-6.021, 6.021, 1.419], [-6.021, 10.034, 1.419], [-2.007, 4.014, 2.838], [-2.007, 8.028, 2.838], [-10.034, 12.041, 2.838], [2.007, 4.014, 2.838], [-6.021, 8.028, 2.838], [-6.021, 12.041, 2.838], [0.0, 0.0, 4.257], [0.0, 4.014, 4.257], [-8.028, 8.028, 4.257], [-8.028, 12.041, 4.257], [-4.014, 4.014, 4.257], [-4.014, 8.028, 4.257], [-0.019, 2.004, 5.7], [0.034, 6.028, 5.685], [-8.033, 10.031, 5.676], [-8.055, 14.045, 5.684], [-3.993, 6.018, 5.702], [-4.011, 10.035, 5.675], [-6.024, 10.03, 7.073], [-6.04, 14.035, 7.071], [-1.956, 6.016, 7.091], [-6.022, 6.046, 7.085], [1.984, 2.014, 7.115], [2.006, 6.013, 7.151], [-2.01, 8.044, 8.498], [-10.077, 12.014, 8.492], [-6.019, 12.02, 8.502], [-6.044, 8.051, 8.539], [-1.905, 4.034, 8.565], [1.961, 4.001, 8.601], [-3.984, 4.136, 9.828], [-8.06, 12.001, 9.865], [-4.01, 8.1, 9.915], [-8.039, 15.971, 9.966], [-8.061, 8.057, 9.968], [0.012, 3.893, 10.178], [0.339, 6.181, 11.252], [-8.308, 13.94, 11.306], [-3.991, 6.093, 11.366], [-4.058, 10.044, 11.415], [-8.084, 10.08, 11.41], [0.225, 1.772, 11.632], [-1.742, 5.459, 12.319], [-1.606, 8.974, 12.942], [-10.975, 11.145, 12.91], [-1.952, 2.837, 12.955], [-6.079, 11.899, 13.018], [-6.216, 8.302, 13.091], [-0.35, 7.025, 13.69], [-8.845, 10.346, 13.749], [-3.666, 9.925, 13.887], [-0.331, 0.967, 13.887], [0.612, 4.145, 14.022], [-9.264, 13.326, 14.23], [-3.281, 6.842, 14.587], [-1.344, 9.086, 15.439], [-1.904, 2.58, 15.457], [-7.065, 15.093, 15.434], [-7.988, 8.386, 15.517], [-6.028, 10.209, 15.626], [-0.432, 6.768, 16.326], [2.57, 3.968, 16.223], [-6.486, 12.697, 16.282], [0.551, 1.668, 16.288], [-5.61, 7.686, 16.421], [-8.489, 10.924, 16.313], [-3.574, 9.926, 16.472], [-2.802, 4.754, 16.533], [-0.226, 4.145, 16.832], [-8.896, 13.532, 17.11], [-2.964, 7.453, 17.334], [-10.876, 11.518, 18.473], [-2.134, 2.176, 18.514], [-4.931, 5.465, 18.57], [-8.131, 8.354, 18.504], [-7.441, 11.914, 18.565], [1.407, 2.947, 18.471], [-1.418, 5.756, 18.514], [-4.691, 8.968, 18.559], [-8.837, 13.611, 19.983], [-0.271, 4.115, 20.126], [-2.898, 7.615, 20.02], [-6.263, 10.208, 20.183], [-6.34, 12.791, 20.817], [2.306, 3.976, 20.798], [-0.427, 6.751, 20.758], [-3.702, 10.079, 20.829], [-8.71, 11.07, 20.807], [0.669, 1.711, 20.791], [-2.684, 5.055, 20.813], [-5.457, 7.721, 20.826], [-11.294, 11.177, 21.387], [-1.842, 2.532, 21.507], [-5.294, 5.153, 21.509], [-7.851, 8.652, 21.557], [-9.135, 13.272, 23.036], [0.055, 4.506, 22.972], [-3.209, 7.269, 23.013], [-5.932, 10.67, 23.142], [-9.699, 10.041, 23.146], [-0.465, 0.741, 23.036], [-3.578, 3.852, 23.012], [-6.582, 6.941, 23.088]]}, "structure_relaxed_in_r2scan": {"lattice_angstrom": [[4.014, 4.014, 0.0], [-12.041, 12.041, 0.0], [-5.005, 4.5, 42.719]], "species": ["Ir", "Ir", "Ir", "Ir", "Ir", "Ir", "Ir", "Ir", "Ir", "Ir", "Ir", "Ir", "Ir", "Ir", "Ir", "Ir", "La", "La", "Ir", "La", "Ir", "Ir", "Ir", "La", "La", "Al", "Al", "Al", "Al", "Al", "Al", "La", "As", "As", "As", "As", "As", "As", "Al", "Al", "Al", "Al", "Al", "Al", "As", "As", "As", "As", "As", "As", "Al", "Al", "Al", "Al", "Al", "Al", "As", "As", "As", "As", "As", "As", "Al", "Al", "Al", "Al", "Al", "Al", "As", "As", "As", "As", "As", "As", "Al", "Al", "Al", "Al", "Al", "Al", "As", "As", "As", "As", "As", "As", "Al", "Al", "Al", "Al", "Al", "Al", "As", "As", "As", "As", "As", "As", "Al", "Al", "Al", "Al", "Al", "Al", "As", "As", "As", "As", "As", "As", "Al", "Al", "Al", "Al", "Al", "Al", "As", "As", "As", "As", "As", "As", "Al", "Al", "Al", "Al", "Al", "Al", "As", "As", "As", "As", "As", "As", "Al", "Al", "Al", "Al", "La", "La", "Ir", "Ir", "Ir", "Ir", "La", "La", "La", "Ir", "Ir", "Ir", "Ir", "Ir", "Ir", "Ir", "Ir", "Ir", "Ir", "Ir", "Ir", "Ir", "Ir", "Ir", "Ir", "La", "La", "La", "La", "Ir", "Ir", "Ir", "Ir", "Ir", "Ir", "Ir", "Ir", "Ir", "Ir", "Ir", "Ir", "Ir", "Ir", "Ir", "Ir", "Ir", "Ir", "Ir", "Ir", "La", "La", "La", "La", "Ir", "Ir", "Ir", "Ir"], "cartesian_positions_angstrom": [[-8.886, 10.074, -18.168], [-0.284, 0.626, -18.127], [-2.79, 4.164, -18.112], [-6.273, 6.696, -17.883], [-4.797, 11.448, -17.469], [-6.404, 9.284, -17.44], [-7.541, 14.206, -17.473], [-9.739, 12.538, -17.413], [-0.39, 3.323, -17.362], [1.339, 5.505, -17.353], [-3.696, 6.551, -17.272], [-1.316, 8.301, -17.259], [-7.311, 11.635, -16.772], [-3.826, 9.105, -16.693], [-1.24, 5.737, -16.549], [2.215, 3.092, -16.603], [-9.46, 9.918, -15.377], [0.053, 1.229, -15.36], [-7.453, 7.861, -15.16], [-2.898, 3.648, -15.27], [-2.637, 7.494, -14.932], [0.435, 4.403, -14.945], [-8.617, 13.088, -14.97], [-5.443, 6.111, -14.603], [-5.571, 9.885, -14.53], [2.306, 2.964, -14.08], [-1.097, 6.04, -13.79], [-7.191, 12.457, -13.004], [-4.218, 12.147, -12.839], [-3.331, 7.852, -12.665], [0.209, 4.022, -12.59], [-10.196, 11.97, -12.412], [-4.051, 5.846, -11.501], [-3.976, 10.014, -11.459], [-7.939, 10.169, -11.433], [-0.076, 6.148, -11.404], [-0.02, 1.947, -11.36], [-8.026, 14.004, -11.176], [-5.96, 6.042, -9.991], [-2.094, 6.014, -10.0], [-5.952, 9.988, -9.976], [1.953, 6.07, -9.985], [-5.973, 13.953, -9.813], [1.956, 2.074, -9.814], [-2.034, 8.033, -8.564], [-6.015, 8.015, -8.529], [-2.038, 4.034, -8.532], [-10.028, 12.031, -8.49], [1.985, 4.096, -8.487], [-5.955, 11.948, -8.473], [-0.038, 8.03, -7.125], [-4.002, 8.025, -7.114], [-8.005, 12.033, -7.092], [-0.043, 4.035, -7.095], [4.008, 4.021, -7.081], [-7.978, 8.003, -7.064], [-8.025, 10.028, -5.672], [-8.026, 14.045, -5.679], [-4.018, 6.019, -5.685], [-4.008, 10.014, -5.662], [0.001, 2.021, -5.677], [-0.008, 6.036, -5.676], [-6.021, 6.021, -4.257], [-6.021, 10.034, -4.257], [-2.007, 2.007, -4.257], [-2.007, 6.021, -4.257], [-10.034, 10.034, -4.257], [2.007, 2.007, -4.257], [-6.021, 8.028, -2.838], [-6.021, 12.041, -2.838], [-2.007, 4.014, -2.838], [-2.007, 8.028, -2.838], [-10.034, 12.041, -2.838], [2.007, 4.014, -2.838], [-4.014, 4.014, -1.419], [-4.014, 8.028, -1.419], [0.0, 0.0, -1.419], [0.0, 4.014, -1.419], [-8.028, 8.028, -1.419], [-8.028, 12.041, -1.419], [-4.014, 6.021, 0.0], [-4.014, 10.034, 0.0], [0.0, 2.007, 0.0], [0.0, 6.021, 0.0], [-8.028, 10.034, 0.0], [-8.028, 14.048, 0.0], [-2.007, 2.007, 1.419], [-2.007, 6.021, 1.419], [-10.034, 10.034, 1.419], [2.007, 2.007, 1.419], [-6.021, 6.021, 1.419], [-6.021, 10.034, 1.419], [-2.007, 4.014, 2.838], [-2.007, 8.028, 2.838], [-10.034, 12.041, 2.838], [2.007, 4.014, 2.838], [-6.021, 8.028, 2.838], [-6.021, 12.041, 2.838], [0.0, 0.0, 4.257], [0.0, 4.014, 4.257], [-8.028, 8.028, 4.257], [-8.028, 12.041, 4.257], [-4.014, 4.014, 4.257], [-4.014, 8.028, 4.257], [-0.02, 2.003, 5.691], [0.032, 6.03, 5.678], [-8.033, 10.032, 5.666], [-8.055, 14.046, 5.678], [-3.992, 6.02, 5.688], [-4.01, 10.036, 5.669], [-6.024, 10.04, 7.074], [-6.035, 14.03, 7.069], [-1.96, 6.023, 7.087], [-6.017, 6.052, 7.08], [1.981, 2.01, 7.114], [2.005, 6.007, 7.152], [-2.011, 8.053, 8.484], [-10.078, 12.008, 8.479], [-6.025, 12.026, 8.502], [-6.036, 8.056, 8.515], [-1.908, 4.04, 8.546], [1.936, 3.994, 8.594], [-3.986, 4.13, 9.817], [-8.069, 12.0, 9.875], [-4.012, 8.136, 9.905], [-8.049, 15.934, 9.939], [-8.048, 8.051, 9.954], [-0.007, 3.915, 10.195], [0.405, 6.196, 11.241], [-8.389, 13.935, 11.324], [-3.956, 6.104, 11.321], [-4.11, 10.059, 11.406], [-8.081, 10.072, 11.396], [0.197, 1.75, 11.588], [-1.715, 5.506, 12.253], [-1.519, 8.978, 12.92], [-10.994, 11.186, 12.859], [-1.954, 2.923, 12.973], [-6.064, 11.902, 12.956], [-6.212, 8.329, 13.049], [-0.335, 7.003, 13.699], [-8.899, 10.323, 13.714], [-3.566, 9.938, 13.847], [-0.328, 1.014, 13.838], [0.704, 4.148, 13.935], [-9.226, 13.34, 14.345], [-3.304, 6.915, 14.548], [-1.332, 9.079, 15.419], [-1.919, 2.557, 15.464], [-7.002, 15.164, 15.378], [-8.07, 8.357, 15.496], [-6.006, 10.279, 15.565], [-0.48, 6.71, 16.321], [2.563, 3.906, 16.206], [-6.564, 12.74, 16.249], [0.487, 1.669, 16.288], [-5.619, 7.756, 16.355], [-8.438, 10.922, 16.263], [-3.585, 9.928, 16.439], [-2.805, 4.76, 16.45], [-0.247, 4.109, 16.737], [-8.995, 13.461, 17.25], [-2.971, 7.438, 17.301], [-10.91, 11.518, 18.458], [-2.156, 2.168, 18.518], [-4.897, 5.441, 18.546], [-8.126, 8.395, 18.473], [-7.386, 11.894, 18.551], [1.377, 2.989, 18.466], [-1.476, 5.713, 18.512], [-4.625, 8.984, 18.567], [-8.805, 13.618, 19.928], [-0.306, 4.089, 20.15], [-2.872, 7.612, 20.003], [-6.262, 10.183, 20.176], [-6.354, 12.766, 20.852], [2.276, 3.921, 20.847], [-0.461, 6.674, 20.806], [-3.684, 10.112, 20.792], [-8.714, 11.086, 20.829], [0.685, 1.719, 20.831], [-2.716, 5.031, 20.857], [-5.458, 7.678, 20.81], [-11.317, 11.147, 21.413], [-1.823, 2.537, 21.483], [-5.341, 5.088, 21.498], [-7.82, 8.672, 21.544], [-9.159, 13.266, 23.051], [0.043, 4.508, 23.042], [-3.247, 7.22, 23.07], [-5.876, 10.622, 23.169], [-9.637, 9.982, 23.153], [-0.519, 0.739, 23.064], [-3.575, 3.81, 23.046], [-6.563, 6.895, 23.11]]}}], "notes_on_the_results": {"notes": ["in all of its cells the two crystals have mixed, so the interface isn't abrupt: the barrier there is that of the mixed layer found, and not of the contact's own crystal and face, and the interface energy includes the heat of that reaction, as far as this thin cell and short search let it go", "the search could add or remove atoms at the chemical potentials given, as if from a reservoir, and the interface energy includes what that gained; had the two crystals been their only source, with pure elements left over, the same cells would give 0.60 J/m², or less if those elements reacted in turn"]}, "run_times": ["structure search with the learned potential PET-MAD, 4 runs (151 to 195 atoms): 698 to 1,201 s each on 16 vCPUs (AMD EPYC, Intel Xeon).", "r²SCAN relaxation in our DFT code, 2 runs (157 to 195 atoms): 629 to 1,023 s each on 16 vCPUs (AMD EPYC).", "r²SCAN single point in our DFT code (157 atoms): 1,175 s on 60 vCPUs (Intel Xeon).", "r²SCAN single point in our DFT code (195 atoms): 224 s on 60 vCPUs (Intel Xeon)."]}